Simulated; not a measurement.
{"formula": "TlAgSr2Br6", "space_group": "R3", "property": "band gap", "method": {"name": "HSE06, without phonons or spin–orbit coupling, but for the values that name the coupling", "program": "dft", "known_error": "In our tests on ten halides of Tl or Pb, HSE06 without spin–orbit coupling missed the measured gap by 0.3 eV on average, either way."}, "notes": ["HSE06's band edges were sought on its k-mesh, at points where the ground state's bands lie at or near their edges, and where its own levels pointed to a narrower gap. So a place that symmetry doesn't fix is usually taken from those bands, and is only rough.", "The change that spin–orbit coupling makes to the gap is from HSE06 made self-consistent with it.", "In our tests on five halides of Tl or Pb, HSE06's gap with the coupling was 0.4 to 1.0 eV narrower than the measured one.", "Coordinates of k are in the reciprocal axes of the conventional cell."], "values": {"band_gap_eV": 4.24, "gap_type": "indirect", "valence_top_at": "zone-boundary point k = (0, 0.5, 1)", "conduction_bottom_at": "zone-boundary point k = (0, 0, 1.5)", "least_direct_gap_eV": 4.53, "least_direct_gap_at": "near k = (0.01, 0.11, 1.49)", "band_gap_with_spin_orbit_eV": 4.08, "least_direct_gap_with_spin_orbit_eV": 4.32}, "structure": {"cell": {"a": 7.659, "c": 20.608}, "sites": [["Tl", "3a", 0, 0, 0], ["Ag", "3a", 0, 0, 0.4863], ["Sr", "3a", 0, 0, 0.2913], ["Sr", "3a", 0, 0, 0.8024], ["Br", "9b", 0.0148, 0.3321, 0.555], ["Br", "9b", 0.0262, 0.6327, 0.0593]], "relaxed_in": "r²SCAN+rVV10", "starting_structure": "a calculated one from the Alexandria database"}, "ground_state": {"method": "r²SCAN+rVV10", "program": "dft", "energy_above_hull_meV_per_atom": 81, "band_gap_eV": 3.58, "band_gap_with_spin_orbit_eV": 3.42, "magnetic_order": "none"}, "run_times": {"this_property": ["HSE06 single point with band energies, 2 runs (10 atoms, 16 k-points): 20 s (bands at 3 k-points) and 30 s (bands at 5 k-points) on 16 vCPUs (Intel Xeon).", "HSE06+SOC single point with band energies (10 atoms, 16 k-points, bands at 3 k-points): 4.3 min on 16 vCPUs (Intel Xeon).", "Together these used 82 vCPU-minutes."]}}